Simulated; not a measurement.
{"formula": "Mn2GaAl", "space_group": "P4/mmm", "property": "magnetic moments under pressure", "method": {"name": "r²SCAN, from cells of slightly less and more volume with the shape and atoms relaxed, at 0 K", "program": "dft", "known_error": "In our tests of r²SCAN on three strongly magnetic metals, the net moment's fall with pressure was within 12% of the measured one in two of them, but three times too small in YFe₂, and in 29 crystals whose d ln m/d ln V was 1 or more, another meta-GGA found no magnetic order in half, and typically differed by a factor of two in the rest."}, "notes": ["r²SCAN can give V, Cr or Mn moments that are too large, or that the real metal lacks, and may then make it far too soft. In one test, on ten metals in which a third or more of the atoms were of those elements and had at least 1 μB, three bulk moduli were 24 to 43% below the measured ones, and the rest within 18%.", "The remaining notes are on the crystal's structure and ground state.", "r²SCAN can give a metal moments that are too large, or that the real one lacks, and can choose the wrong order.", "r²SCAN's large moments on Mn made several metals' volumes over 5% too large in our tests."], "caution": "The crystal's structure or ground state is in some doubt; see the notes after the results.", "structure": {"cell": {"a": 3.915, "c": 3.646}, "sites": [["Mn", "2e", 0, 0.5, 0.5], ["Ga", "1a", 0, 0, 0], ["Al", "1c", 0.5, 0.5, 0]], "relaxed_in": "r²SCAN", "starting_structure": "a calculated one from the Alexandria database"}, "values": {"log_moment_slope_with_log_volume": 0.88, "hydrostatic_bulk_modulus_GPa": 98.8}, "ground_state": {"method": "r²SCAN", "program": "dft", "energy_above_hull_meV_per_atom": 0, "magnetic_order": "antiferromagnetic"}, "notes_on_the_results": {"notes": ["With 2% less and more volume (steps of 0.02 in ln V), and the shape and atoms relaxed, in the same magnetic order, the pressure changes by +2.06 and −1.89 GPa, which is a bulk modulus of 98.8 GPa. Each 1% of volume changes a by 0.26% and c by 0.48%.", "The integral of the spin density's size, which is 1.80 μB per atom, changes by −1.78% when squeezed and by +1.73% when stretched, so d ln m/d ln V is 0.88.", "The remaining notes are on the crystal's structure and ground state.", "Against the structure on which the magnetic orders were first compared, the lowest one's relaxation strains the crystal by up to 2.9%."]}, "run_times": {"this_property": ["r²SCAN relaxation in a fixed cell, 7 runs (8 atoms, 810 k-points, spin-polarised, 1 step): 9 to 17 s each on 16 vCPUs (AMD EPYC), summing to 81 s."]}}